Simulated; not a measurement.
{"formula": "LaZn2Ga2", "space_group": "I4/mmm", "property": "orbital make-up of the electronic states", "method": {"name": "r²SCAN, with Löwdin's projections of the states", "program": "our DFT code", "known_error": "In our tests on 61 crystals, our DFT code and VASP agreed within 0.05 eV on a centre and 1 point on a share nine times in ten, but another choice of orbitals often changes a share by 10 to 60% of itself, and typically moves a centre by 0.1 eV, or by 0.3 for an early metal's d and 0.7 for a metal's p."}, "notes": ["Our DFT code projects the states on free atoms' orbitals, made orthogonal by Löwdin's method, and our own script averages over energy, so counts and shares are approximate.", "A shell's centre is the mean energy of the middle 80% of its filled states, over all its element's atoms, and its marks are the means around their 10% and 90% points. Its count includes its share of the bonds, so a formally empty shell has one too.", "In our tests against measurement (in arXiv:1505.05245 and arXiv:2007.11150), r²SCAN put the d states of Zn and Cd 1.6 to 3.2 eV too high.", "Energies are from the Fermi level, and states are counted down to −12 eV, or −17 for La 5d, Zn 3d, Ga 4s and Ga 4p. A shell may have gaps between its marks, so its centre is a mean and needn't be a level. Weight in a distant band can pull a mark far out, and the centre too.", "Densities of states are of both spins, and are converged to about 5%, except beside narrow peaks and in dips. Those at the Fermi level are averaged over about 0.1 eV, so beside a steep edge they take in its tail.", "The rest of the states lies in shells that aren't named, such as most elements' outer s, or in no orbital, as between the atoms. Most metals' empty p shells aren't projected on, so their neighbours' counts and shares take in part of that weight.", "The d shell of La is wide enough to take in part of the neighbours' states, so its weight in the filled states and at the Fermi level can be too high.", "The f shell of La is empty in the free atom, so its count is mixed in from other states, and its weight in the filled states and at the Fermi level depends much on the projection."], "structure": {"cell": {"a": 4.303, "c": 10.542}, "sites": [["La", "2a", 0, 0, 0], ["Zn", "4e", 0, 0, 0.3835], ["Ga", "4d", 0, 0.5, 0.25]], "relaxed_in": "r²SCAN", "starting_structure": "a calculated one from the Alexandria database"}, "values": {"filled_shells": {"La 5d": {"electrons_per_atom": 2.5, "centre_eV": -2.2, "lower_mark_eV": -6.7, "upper_mark_eV": -0.4}, "La 4f": {"electrons_per_atom": 0.2, "centre_eV": -1.59, "lower_mark_eV": -5.1, "upper_mark_eV": -0.2}, "Zn 3d": {"electrons_per_atom": 9.9, "centre_eV": -7.54, "lower_mark_eV": -7.9, "upper_mark_eV": -7.2}, "Ga 4s": {"electrons_per_atom": 1.3, "centre_eV": -6.28, "lower_mark_eV": -9.3, "upper_mark_eV": -2.3}, "Ga 4p": {"electrons_per_atom": 2.5, "centre_eV": -2.94, "lower_mark_eV": -7.5, "upper_mark_eV": -0.7}}, "states_at_the_fermi_level_per_eV_per_atom": 0.32, "mean_states_per_eV_per_atom_in_ranges_from_the_fermi_level": {"−1.5 to 0 eV": 0.48, "−0.3 to 0 eV": 0.33, "0 to 0.3 eV": 0.31, "0 to 1.5 eV": 0.29}, "shares_at_the_fermi_level_percent": {"La 5d": 38, "Ga 4p": 33, "Ga 4s": 7, "La 4f": 6, "Zn 3d": 2, "the rest": 15}, "states_at_the_fermi_level_per_eV_per_atom_of_its_element": {"La 5d": 0.61, "La 4f": 0.091, "Zn 3d": 0.013, "Ga 4s": 0.052, "Ga 4p": 0.26}}, "ground_state": {"method": "r²SCAN", "program": "our DFT code", "energy_above_hull_meV_per_atom": 38, "magnetic_order": "none"}, "notes_on_the_results": {"notes": ["Within 1.5 eV of the Fermi level the density of states, per eV and atom and averaged over about 0.1 eV, is highest (0.66) at −1.20 eV. It stays above half of that from −2.23 to −0.23 eV, which reaches beyond those 1.5 eV. Within 1.5 eV of the Fermi level it is lowest (0.19) at +0.80 eV.", "The remaining notes are on the crystal's structure and ground state.", "The crystal lies 38 meV per atom above another structure of this formula, one from Alexandria in space group I4/mmm too but with its atoms arranged differently."]}, "run_times": {"this_property": ["Our DFT code, r²SCAN single point with density of states (5 atoms, 9×9×9 k-mesh, 17×17×17 k-mesh for the density of states): 38 s on 4 vCPUs (AMD EPYC)."]}}